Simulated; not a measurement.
{"formula": "Y3RuAl3", "space_group": "C2/m", "property": "orbital make-up of the electronic states", "method": {"name": "r²SCAN, with Löwdin's projections of the states", "program": "our DFT code", "known_error": "In our tests on 61 crystals, our DFT code and VASP agreed within 0.05 eV on a centre and 1 point on a share nine times in ten, but another choice of orbitals often changes a share by 10 to 60% of itself, and typically moves a centre by 0.1 eV, or by 0.3 for an early metal's d and 0.7 for a metal's p."}, "notes": ["Our DFT code projects the states on free atoms' orbitals, made orthogonal by Löwdin's method, and our own script averages over energy, so counts and shares are approximate.", "A shell's centre is the mean energy of the middle 80% of its filled states, over all its element's atoms, and its marks are the means around their 10% and 90% points. Its count includes its share of the bonds, so a formally empty shell has one too.", "Energies are from the Fermi level, and states are counted down to −12 eV, or −17 for Y 4d and Al 3p. A shell may have gaps between its marks, so its centre is a mean and needn't be a level. Weight in a distant band can pull a mark far out, and the centre too.", "Densities of states are of both spins, and are converged to about 5%, except beside narrow peaks and in dips. Those at the Fermi level are averaged over about 0.1 eV, so beside a steep edge they take in its tail.", "The rest of the states lies in shells that aren't named, such as most elements' outer s, or in no orbital, as between the atoms. Most metals' empty p shells aren't projected on, so their neighbours' counts and shares take in part of that weight.", "The d shell of Y is wide enough to take in part of the neighbours' states, so its weight in the filled states and at the Fermi level can be too high."], "structure": {"cell": {"a": 11.237, "b": 3.895, "c": 15.177, "beta": 106.5}, "sites": [["Y", "4i", 0.0185, 0, 0.3867], ["Y", "4i", 0.1212, 0, 0.9218], ["Y", "4i", 0.2382, 0, 0.2403], ["Ru", "4i", 0.2782, 0, 0.6263], ["Al", "4i", 0.3225, 0, 0.466], ["Al", "4i", 0.4019, 0, 0.9247], ["Al", "4i", 0.4769, 0, 0.7709]], "relaxed_in": "r²SCAN", "starting_structure": "a calculated one from the Alexandria database"}, "values": {"filled_shells": {"Y 4d": {"electrons_per_atom": 2.0, "centre_eV": -1.75, "lower_mark_eV": -4.7, "upper_mark_eV": -0.3}, "Ru 4d": {"electrons_per_atom": 7.6, "centre_eV": -2.09, "lower_mark_eV": -3.6, "upper_mark_eV": -0.9}, "Al 3p": {"electrons_per_atom": 2.2, "centre_eV": -2.16, "lower_mark_eV": -5.0, "upper_mark_eV": -0.5}}, "states_at_the_fermi_level_per_eV_per_atom": 0.63, "mean_states_per_eV_per_atom_in_ranges_from_the_fermi_level": {"−1.5 to 0 eV": 0.78, "−0.3 to 0 eV": 0.66, "0 to 0.3 eV": 0.61, "0 to 1.5 eV": 0.69}, "shares_at_the_fermi_level_percent": {"Y 4d": 53, "Al 3p": 25, "Ru 4d": 12, "the rest": 9}, "states_at_the_fermi_level_per_eV_per_atom_of_its_element": {"Y 4d": 0.78, "Ru 4d": 0.54, "Al 3p": 0.38}}, "ground_state": {"method": "r²SCAN", "program": "our DFT code", "energy_above_hull_meV_per_atom": 71, "magnetic_order": "none"}, "notes_on_the_results": {"notes": ["Within 1.5 eV of the Fermi level the density of states, per eV and atom and averaged over about 0.1 eV, is highest (0.93) at −1.45 eV. Within 1.5 eV of the Fermi level it is lowest (0.57) at +0.10 eV."]}, "run_times": {"this_property": ["Our DFT code, r²SCAN single point with density of states (14 atoms, 10×10×10 k-mesh, 18×18×18 k-mesh for the density of states): 3.5 min on 16 vCPUs (AMD EPYC)."]}}